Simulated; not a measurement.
{"formula": "Ce2W3O12", "space_group": "C2/c", "property": "refractive index and optical absorption", "method": {"name": "r²SCAN+U by independent particles, moved to HSE06's gap, without excitons, local fields, phonons or spin–orbit coupling", "program": "dft", "known_error": "We have no test on magnets, and in our tests on 54 other crystals with direct gaps over 1.2 eV, it missed the refractive index measured below the gap by 3% on average."}, "notes": ["In a magnet one shift for all transitions is crude, and those within an ion's own shell, which colour many such crystals, are missing. If p, d or f levels of W form a band edge, spin–orbit coupling mixes them, which can brighten a weak or forbidden transition, though not one that parity forbids. r²SCAN+U misplaces the f levels of Ce, so the transitions from or to them are unreliable.", "Spin–orbit coupling, which is left out, splits a partly filled f shell, and may change the gap and this spectrum markedly.", "The onsets share the error of HSE06's gap. We have no test on such magnets, and in our tests on 44 magnetic insulators of 3d metals HSE06 missed the measured gap by 0.7 eV on average.", "The remaining notes are on the crystal's structure and ground state.", "In our tests on UO₂, CeO₂ and CeF₃, the gap in r²SCAN+U was about 1 to 3 eV too narrow (against the measured gaps in Chen and Kaltsoyannis, J. Phys. Chem. C 126, 11426, 2022; Lukens et al., Chemical Science, 2023; and Itoh et al., Journal of Luminescence, 2009).", "r²SCAN+U can choose the wrong magnetic order, or give one to a crystal that really has none."], "caution": "The crystal's structure or ground state is in some doubt; see the notes after the results.", "structure": {"cell": {"a": 7.872, "b": 11.754, "c": 11.659, "beta": 109.66}, "sites": [["Ce", "8f", 0.1802, 0.1267, 0.0955], ["W", "4e", 0, 0.8827, 0.25], ["W", "8f", 0.1543, 0.3543, 0.5472], ["O", "8f", 0.0127, 0.0404, 0.8871], ["O", "8f", 0.0689, 0.3003, 0.9603], ["O", "8f", 0.1164, 0.2127, 0.4268], ["O", "8f", 0.1364, 0.4627, 0.4412], ["O", "8f", 0.192, 0.2044, 0.7805], ["O", "8f", 0.2229, 0.423, 0.6924]], "relaxed_in": "r²SCAN+U (U = 1 eV on Ce and 3 eV on W)", "starting_structure": "a measured one from the Crystallography Open Database"}, "values": {"refractive_index_at_long_wavelengths": 1.96, "electronic_permittivity": 3.84, "refractive_index_at_589_nm": 2.0, "refractive_index_at_589_nm_by_polarisation": {"along b": 1.97, "nearly perpendicular to the bc plane": 2.0, "at 5° from c": 2.03}, "birefringence_at_long_wavelengths": 0.049, "birefringence_at_589_nm": 0.052, "abbe_number": 33, "onset_of_direct_absorption_at_1_per_μm_eV": 3.22, "onset_above_band_gap_eV": 0.15, "onset_of_direct_absorption_at_10_per_μm_eV": 6.12, "direct_absorption_at_589_nm_per_μm": 0, "efficiency_of_an_ideal_solar_cell_0.5_μm_thick_by_direct_absorption_percent": 2.2}, "ground_state": {"method": "r²SCAN+U", "program": "dft", "energy_above_hull_meV_per_atom": 0, "magnetic_order": "ferromagnetic", "kind_of_order_is_decided_in_this_method": false}, "notes_on_the_results": {"notes": ["Every transition is moved up by 1.49 eV, which makes the least direct gap 3.07 eV, as in HSE06. That is also its band gap.", "The transition across r²SCAN+U's least direct gap, at Γ, is forbidden or nearly so: its Kane energy 2|p|²/m is under 0.01 eV. No transition at that point up to 3.0 eV higher has a mean Kane energy of 1 eV.", "The polarisations' onsets lie close together: their spread, from where one reaches 1 per μm to where all do, is 0.07 eV.", "Up to 10 eV, the mean ε₂, smoothed by 0.1 eV, has peaks of 0.18 at 3.4 eV and 5.2 at 7.8 eV.", "Sunlight (AM1.5G) offers 1.5 mA/cm² above the band gap of 3.07 eV, of which a film 500 nm thick on a mirror, with no reflection at its front, absorbs 0.9. With only the radiative loss of a perfect absorber with that gap, a film's efficiency would be 2.2%.", "The remaining notes are on the crystal's structure and ground state.", "The magnetic order is undecided, since the lowest states are too close to rank with confidence."]}, "run_times": {"this_property": ["HSE06 single point with band energies (34 atoms, 18 k-points, bands at 4 k-points, spin-polarised): 81 min on 16 vCPUs (Intel Xeon Platinum 8259CL).", "r²SCAN+U single point with independent-particle optics, 2 runs (34 atoms, 96 k-points, spin-polarised): 5.2 min (1 k-point for the optics, 127 empty bands) and 34 min (184 empty bands, k·p interpolation between the k-points) on 16 vCPUs (AMD EPYC).", "Together these used 32 vCPU-hours."]}}